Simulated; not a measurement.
{"formula": "Ca6Si2NF", "space_group": "Fm-3m", "property": "large polarons", "method": {"name": "r²SCAN, by Fröhlich's model and Feynman's solution of it, from the band masses, the Born charges and the vibrations at Γ", "program": "dft", "known_error": "In our tests on six simple semiconductors and halides, the electrons' coupling lay within 20% of the value that follows from measurements in five (listed by Devreese, arXiv:cond-mat/0004497) and was half of it in CuCl (whose measured phonon we took from memory), and holes, edges of d or f bands and compounds of Pb, Bi or Po weren't tested."}, "notes": ["Masses are in electron masses, at the polar phonons' energy from each band edge, and α is the Fröhlich coupling. The model leaves out short-range forces, which can trap a carrier whatever its α."], "caution": "Some of these results are doubtful; see the notes after them.", "values": {"electron_frohlich_coupling": null, "electron_polaron_binding_meV": null, "electron_polaron_mass_m_e": null, "hole_frohlich_coupling": null, "hole_polaron_binding_meV": null, "hole_polaron_mass_m_e": null, "mean_longitudinal_polar_phonon_meV": null}, "structure": {"cell": {"a": 9.524}, "sites": [["Ca", "24e", 0.2426, 0, 0], ["Si", "8c", 0.25, 0.25, 0.25], ["N", "4a", 0, 0, 0], ["F", "4b", 0.5, 0.5, 0.5]], "relaxed_in": "r²SCAN", "starting_structure": "a calculated one from the Alexandria database"}, "ground_state": {"method": "r²SCAN", "program": "dft", "energy_above_hull_meV_per_atom": 0, "magnetic_order": "none"}, "notes_on_the_results": {"notes": ["A vibration at Γ is imaginary, at 57i cm⁻¹, so the crystal would distort. That vibration's kinetic energy is 100% Ca.", "ε∞ is 13.78. What follows is for the undistorted crystal, and leaves out any vibration that stays imaginary with the long wave's own field. By the others, 1/ε∞ − 1/ε₀, as a mean over directions, is 0.0444. The longitudinal polar modes that screen most lie between 26 and 61 meV. Of all this, only ε∞ counts as a value.", "Electrons, at Γ: the conductivity mass is 0.12, and α uses ⟨√m⟩² = 0.14, over 2 bands. Summed over the polar modes, α is 0.35, and with a mean phonon of 32 meV the length √(ħ/2mω) is 29.0 Å. The polaron is bound by 11.2 meV, and its mass is 0.13. With the band's anisotropy, the coupling is taken to add to the polaron's mass as α = 0.39 would in a round band. By direction and band, the masses run from about 0.053 to 0.66 or more, so one mass stands for them only roughly. None of these numbers for the electrons counts as a value, since the crystal would distort.", "Holes, at Γ: the conductivity mass is 0.15, and α uses ⟨√m⟩² = 0.18, over 3 bands. Summed over the polar modes, α is 0.39, and with a mean phonon of 32 meV the length √(ħ/2mω) is 26.0 Å. The polaron is bound by 12.5 meV, and its mass is 0.16. With the band's anisotropy, the coupling is taken to add to the polaron's mass as α = 0.43 would in a round band. By direction and band, the masses run from about 0.046 to 0.51 or more, so one mass stands for them only roughly. None of these numbers for the holes counts as a value, since the crystal would distort.", "With so narrow a calculated gap, ε∞ and a light band's mass can be far off, and the polarons' values with them.", "The remaining notes are on the crystal's structure and ground state.", "In r²SCAN, a gap as narrow as this crystal's is often half the real one, or less."]}, "run_times": {"this_property": ["r²SCAN DFPT Γ-point phonons, permittivity and Born charges with their ground state (10 atoms, 6×6×6 k-mesh, 13×13×13 k-mesh for the density and further k-points of its own for the field's response): 75 s on 16 vCPUs (AMD EPYC).", "r²SCAN single point with band energies (10 atoms, 5×5×5 k-mesh, bands at 49 k-points): 28 s on 4 vCPUs (Intel Xeon).", "Together these used 22 vCPU-minutes."]}}